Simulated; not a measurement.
{"formula": "V3CP", "space_group": "Cmcm", "property": "dilute substitutional solute", "of": {"solute": "Si"}, "method": {"name": "r²SCAN supercell, relaxed in a fixed cell and corrected for its strain", "program": "dft", "known_error": "In pure non-magnetic metals, plain r²SCAN missed 22 measured heats of solution by 0.13 eV on average and up to 0.5, 32 changes of volume by 0.6 Å³ and up to 3.8, with transition metals' the worst, and 18 bindings with a vacancy by 0.07 eV and up to 0.2, and all three heats at saturation were 0.3 to 0.7 eV too high; no compound was checked."}, "notes": ["One atom of Si took the place of one of P or V or C in a supercell of 60 atoms that repeats every 9.3 Å, and the atoms were relaxed in the fixed cell. Each of four unlike sites was calculated.", "An element's sites are numbered in the order in which the structure lists them."], "caution": "Some of these results are doubtful; see the notes after them.", "values": {"replaces": "P", "heat_of_solution_from_its_element_eV": -1.11, "chemical_potential_of_the_replaced_atom_for_that_heat_from_its_element_eV": -1.99, "heat_of_solution_at_saturation_eV": 0.15, "change_of_volume_Å3_per_solute_atom": 1.5}, "structure": {"cell": {"a": 3.108, "b": 9.623, "c": 7.479}, "sites": [["V", "4c", 0, 0.0641, 0.25], ["V", "8f", 0, 0.3648, 0.0551], ["C", "4a", 0, 0, 0], ["P", "4c", 0, 0.746, 0.25]], "relaxed_in": "r²SCAN", "starting_structure": "a calculated one from the Materials Project"}, "ground_state": {"method": "r²SCAN", "program": "dft", "energy_above_hull_meV_per_atom": 11, "magnetic_order": "none"}, "notes_on_the_results": {"notes": ["Its heat of solution on P is −1.11 eV, counted from Si (space group Fd-3m), so dissolving it gives off heat. That is for the growth of the host that favours the solute most, with a chemical potential, counted from the element at 0 K, of −1.99 eV for P, in equilibrium with solid V₆C₅ from the Materials Project, solid V₃P from the Materials Project and solid V₁₈C₂P₉ from the Materials Project. The heat would be 2.23 eV on V1, 2.31 eV on C and 2.66 eV on V2, in the growth that favours each. At saturation the heat on P is 0.15 eV, with chemical potentials, counted from the elements at 0 K, of −1.26 eV for Si and −1.99 eV for P, in equilibrium with solid V₆C₅ from the Materials Project, solid V₃P from the Materials Project, solid V₁₈C₂P₉ from the Materials Project and solid V₃SiC (structure by analogy). That heat depends on how stable solid V₃SiC really is, for which only a predicted structure was used. The higher the heat at saturation, the less dissolves.", "With the Si on P, relaxing moves the nearest atoms: 8 V by 0.03 Å outwards. The Si ends 0.05 Å off the site, and as nearest neighbours has 8 V at 2.40 to 2.56 Å. By the cell's stress and the host's bulk modulus, each atom of Si would swell the crystal by 1.5 Å³, or 13% of a mean atom's volume. This state has no moments, and no run started with one on the solute.", "On V1 the Si would change the volume by +0.0 Å³, and has 2 C at 1.85 Å, 4 V at 2.60 Å and 3 P at 2.64 Å. On C it would change the volume by +12.6 Å³, and has 6 V at 2.20 to 2.38 Å and 1 P at 2.54 Å. On V2 it would change the volume by +0.9 Å³, and has 2 C at 1.96 Å and 2 P at 2.50 Å.", "No site between the atoms was calculated. Each cell was relaxed again after the Si had been pushed 0.3 Å off its place, so that no symmetry could hold it. That lowered the cell's energy by 0.08 eV for the lone Si on C, and the results above are for that form. A lower form may still have been missed. Zero-point motion and the entropy of vibrations are left out."]}, "run_times": {"this_property": ["Choice of a supercell: 2 s on 16 vCPUs (Intel Xeon).", "r²SCAN single point, 13 runs: from 23 s (10 atoms, 1,440 k-points) to 3.0 min (60 atoms, 240 k-points) on 16 vCPUs, summing to 15 min.", "r²SCAN relaxation in a fixed cell, 13 runs (60 atoms, 3×3×3 k-mesh): from 22 s (5 steps) to 4.1 min (7 steps) on 16 vCPUs, summing to 15 min.", "Together these used 8.0 vCPU-hours.", "Its runs, timed or not, include those on the perfect crystal, but not any shared ones behind its elements' energies and its competing phases."]}}